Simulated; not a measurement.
{"formula": "RbCeHgSe3", "space_group": "Cmcm", "property": "magnetic ground state among collinear orders", "method": {"name": "r²SCAN+rVV10", "program": "dft", "known_error": "On compounds of Ce, Yb and the actinides in our tests, it told rightly whether a magnet has a net moment or is an antiferromagnet in 29 of 41, and gave moments to 30 of 43 that have no magnetic order. Its competing phases and elements may have used any of our builds. Put on one zero, their energies agreed within 0.13 meV per atom in nine of ten, but about one magnetic run in fifty ended in another state."}, "notes": ["The moments are spins alone, and a site's is that within a sphere whose radius is about 0.4 of its atom's shortest bond.", "The values with spin–orbit coupling rest on a further run, with no atom moved and the spins started along c. All the others leave it out. A small change in Ce's spin doesn't show that the coupling matters little.", "r²SCAN leaves the 4f electron of trivalent Ce at the Fermi level, which can make an insulator a metal. A partly filled 4f shell has several states in r²SCAN, and a calculation can end in one that is up to 0.1 eV per atom above the lowest.", "Beside the open 4f shell of trivalent Ce, Eu or Yb, the gap in r²SCAN+rVV10 usually opens at the 4f levels, and was 4 to 8 times too narrow in our tests on five oxides.", "The moment on Ce is the spin alone, without the orbital moment, which opposes the spin and is usually larger."], "caution": "Some of these results are doubtful; see the notes after them.", "structure": {"cell": {"a": 4.37, "b": 14.964, "c": 11.31}, "sites": [["Rb", "4c", 0, 0.2542, 0.25], ["Ce", "4a", 0, 0, 0], ["Hg", "4c", 0, 0.5437, 0.25], ["Se", "4c", 0, 0.9314, 0.25], ["Se", "8f", 0, 0.3681, 0.5513]], "relaxed_in": "r²SCAN+rVV10", "starting_structure": "a calculated one, made by putting other elements into a structure from the Materials Project or the Crystallography Open Database and relaxing it with the learned potential PET-OMat"}, "values": {"magnetic_order": "antiferromagnetic", "kind_of_order_is_decided_in_this_method": false, "net_moment_μB_per_formula_unit": 0.0, "site_moments_μB": {"Ce": [1.02, -1.02]}, "with_spin_orbit": {"sizes_of_spin_moments_μB": {"Ce": 1.01}}, "without_it_on_the_same_k_points": {"sizes_of_spin_moments_μB": {"Ce": 1.02}}, "list_of_orders": [{"order": "the ground state's order (spins opposed in none of the Ce–Ce pairs at 4.37 Å, all at 5.65 Å and none at 7.79 Å)", "energy_meV_per_magnetic_atom": -0.5}, {"order": "spins opposed in all of the Ce–Ce pairs at 4.37 Å, all at 5.65 Å and half at 7.79 Å", "energy_meV_per_magnetic_atom": -0.4}, {"order": "spins opposed in none of the Ce–Ce pairs at 4.37 Å, all at 5.65 Å and all at 7.79 Å", "energy_meV_per_magnetic_atom": -0.3}, {"order": "spins opposed in none of the Ce–Ce pairs at 4.37 Å, half at 5.65 Å and all at 7.79 Å", "energy_meV_per_magnetic_atom": -0.2}, {"order": "parallel spins", "energy_meV_per_magnetic_atom": 0}]}, "ground_state": {"method": "r²SCAN+rVV10", "program": "dft", "energy_above_hull_meV_per_atom": 0}, "notes_on_the_results": {"notes": ["By their coarse meshes of k-points, the list's energies can be several meV off.", "The lowest orders that were compared lie within 1 meV per magnetic atom of each other, so in this method the crystal would order only below about 10 K, if at all, unless other pairs of spins couple more strongly.", "The magnetic order is undecided, since the lowest states are too close to rank with confidence. One of them has a net moment of 1.0 μB per formula unit, and the values are for another. Spins are parallel out to 4.37 Å, and opposed in all of the Ce–Ce pairs at 5.65 Å and in all at 7.15 Å. The spins form alternating (001) layers, 5.7 Å apart. The pairs that Se bridges at over 140° are Ce–Se–Ce at 5.65 Å (140°), all opposed.", "This is the lowest state found from ten collinear starts. The list's distances and energies, per Ce, are from rougher runs with fewer k-points, on the structure relaxed from parallel spins. With the full k-points, and relaxed only where that promised a gain, this state lies 0.4 meV per Ce below parallel spins. Relaxing this order promised next to no gain, so its structure is the one to which the parallel start relaxed. The list leaves out further states, from −0.2 up."]}}